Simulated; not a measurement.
{"formula": "CaMgGe2O6", "space_group": "C2/c", "property": "electronic permittivity and Born charges", "method": {"name": "HSE06 perturbation theory, with the ions held, on the structure from r²SCAN", "program": "dft", "known_error": "In our tests of HSE06 on 19 crystals without moments, the electronic permittivity was typically 2% from the measured one, and at worst 35% too low."}, "notes": ["The indices and the reflectance, at normal incidence, hold well below the gap and above the vibrations, and the polarisability is by Clausius and Mossotti's relation. A single permittivity is a mean over directions, and the single index and the reflectance follow from the mean electronic permittivity. The principal indices are listed lowest first, and the birefringence is their spread.", "Tensors have x along a and y in the plane of a and b, and a Born tensor is that of the atom at its site's listed position, with a row for each direction of the field. An element's sites are numbered in the structure's order.", "The structure's stability wasn't tested in HSE06.", "The remaining notes are on the crystal's structure and ground state.", "A crystal with this formula and space group has been made, but this one began from another, predicted structure, and needn't have the same arrangement of atoms.", "The gap in r²SCAN is typically 20 to 30% too narrow, by our tests."], "values": {"electronic_permittivity": 3.05, "refractive_index": 1.75, "principal_refractive_indices": [1.73, 1.736, 1.771], "birefringence": 0.042, "reflectance_below_the_gap": 0.074, "electronic_polarisability_Å3_per_formula_unit": 11.9, "electronic_permittivity_tensor": [[3.0, 0, 0.03], [0, 3.01, 0], [0.03, 0, 3.13]], "born_charges_e": [{"site": "Ca", "mean": 2.46, "tensor": [[2.38, 0, 0.14], [0, 2.7, 0], [0.16, 0, 2.31]]}, {"site": "Mg", "mean": 2.27, "tensor": [[2.35, 0, -0.01], [0, 2.21, 0], [0.01, 0, 2.25]]}, {"site": "Ge", "mean": 3.21, "tensor": [[3.08, 0.19, 0.06], [-0.19, 3.02, 0.24], [0.05, -0.29, 3.53]]}, {"site": "O1", "mean": -1.79, "tensor": [[-1.65, -0.46, -0.2], [-0.4, -1.98, -0.26], [-0.2, -0.11, -1.73]]}, {"site": "O2", "mean": -1.9, "tensor": [[-2.31, 0.02, -0.26], [0.15, -1.7, 0.03], [-0.22, 0.05, -1.71]]}, {"site": "O3", "mean": -1.88, "tensor": [[-1.48, -0.08, 0.33], [-0.09, -1.79, -0.55], [0.29, -0.6, -2.37]]}]}, "structure": {"cell": {"a": 9.822, "b": 9.624, "c": 5.257, "beta": 99.75}, "sites": [["Ca", "4e", 0, 0.0988, 0.25], ["Mg", "4e", 0, 0.7221, 0.25], ["Ge", "8f", 0.1973, 0.4098, 0.2764], ["O", "8f", 0.1113, 0.2781, 0.1023], ["O", "8f", 0.1238, 0.1036, 0.6614], ["O", "8f", 0.1467, 0.4329, 0.5918]], "relaxed_in": "r²SCAN", "starting_structure": "a calculated one from the Alexandria database"}, "ground_state": {"method": "r²SCAN", "program": "dft", "energy_above_hull_meV_per_atom": 70, "magnetic_order": "none"}, "notes_on_the_results": {"notes": ["The remaining notes are on the crystal's structure and ground state.", "The crystal lies 70 meV per atom above another structure of this formula, one from OQMD in space group C2/c too but with its atoms arranged differently."]}, "run_times": {"this_property": ["HSE06 single point (20 atoms, 12 k-points): 13 s on 16 vCPUs (Intel Xeon).", "HSE06 DFPT permittivity and Born charges with their ground state (20 atoms, 12 k-points, further k-points of its own for the field's response): 1.7 min on 16 vCPUs (Intel Xeon).", "Together these used 30 vCPU-minutes."]}}